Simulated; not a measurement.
{"formula": "La5Fe2Cu", "space_group": "I4/mcm", "property": "plasma frequency and Fermi velocity", "method": {"name": "r²SCAN", "program": "The DFT code and BoltzTraP2 26.3.1", "known_error": "In our tests on 28 metals, its plasma frequencies missed the measured ones by 13% in the median and were mostly too high, most of all in the magnets Fe and FeSn, at 1.7 and 2.6 times the measured."}, "notes": ["BoltzTraP2 interpolated the bands from 1586 irreducible k-points. The sums over the Fermi surface are at 300 K, without spin–orbit coupling. The plasma frequency is Drude's, unscreened. All electrons are taken to have one mean free path λ, which isn't calculated. Correlations that make electrons heavier are left out.", "These are the figures of the magnetic order that is given, and can change much with that order.", "The remaining notes are on the crystal's structure and ground state.", "r²SCAN puts the magnetic metals Cr, Fe and Co too low in energy beside many of their compounds, so one that has been made can seem unstable, most of all where that element is among its competing phases.", "r²SCAN can give a metal moments that are too large, or that the real one lacks, and can choose the wrong order."], "structure": {"cell": {"a": 7.485, "c": 15.689}, "sites": [["La", "4c", 0, 0, 0], ["La", "16l", 0.1769, 0.6769, 0.1446], ["Fe", "8h", 0.3924, 0.8924, 0], ["Cu", "4a", 0, 0, 0.25]], "relaxed_in": "r²SCAN", "starting_structure": "a guess, made by putting other elements into a known structure and scaling its cell"}, "values": {"plasma_frequency_eV": 1.93, "rms_fermi_velocity_1e5_m_per_s": 2.13, "resistivity_times_mean_free_path_1e-16_ohm_m2": 30.3, "lowest_plasma_frequency_eV": 1.86, "highest_plasma_frequency_eV": 2.07, "resistivity_times_mean_free_path_along_best_axis_1e-16_ohm_m2": 27.8, "resistivity_times_mean_free_path_along_worst_axis_1e-16_ohm_m2": 31.7}, "ground_state": {"method": "r²SCAN", "program": "dft", "energy_above_hull_meV_per_atom": 142, "magnetic_order": "antiferromagnetic"}, "notes_on_the_results": {"notes": ["The plasma frequency is 1.86 eV in the ab plane and 2.07 along c, with a root mean square of 1.93. On their own k-mesh, these sums have 0.87 states per eV and atom at the Fermi level.", "The resistivity times λ is 31.7 × 10⁻¹⁶ Ω m² in the ab plane and 27.8 along c, with a harmonic mean of 30.3."]}, "run_times": {"this_property": ["r²SCAN single point with band energies, 13 runs (16 atoms, 200 k-points, spin-polarised): from 34 s (bands at 45 k-points) to 3.8 min (bands at 397 k-points) on 16 vCPUs, summing to 25 min.", "BoltzTraP2, band interpolation and Boltzmann transport, 5 runs (16 atoms): from 3 s (22 bands, 45 irreducible k-points) to 21 s (24 bands, 1,586 irreducible k-points) on 4 vCPUs (AMD EPYC), summing to 40 s.", "Together these used 6.7 vCPU-hours."]}}